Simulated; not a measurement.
{"formula": "Ti2Ta2Co", "space_group": "I4/mmm", "property": "magnetocrystalline anisotropy and orbital moments", "method": {"name": "r²SCAN with spin–orbit coupling, in the projected form, by second variation, summed by tetrahedra", "program": "dft", "known_error": "On 20 ferromagnetic metals in our tests, given their measured structures and orders, it had the measured easy direction for 16 and the anisotropy constant within a factor of two for 10, but another order can reverse its sign. r²SCAN has no unique form for spins that can tilt. On 60 random magnets with small cells, in the DFT code but with smearing, older PAW data and coarser k-meshes, the spin–orbit part in its multicollinear form, which we trust less, differed from the projected form's by a median of 21%, and had the other sign for 6. In the projected form, second variation came within 10% of self-consistent runs for 56 of the 58 of those that had both."}, "notes": ["With so heavy an element, second variation can be a third off a self-consistent result.", "The anisotropy is for 0 K, and includes the dipolar energy. We haven't tested the orbital moments against measurements.", "The remaining notes are on the crystal's structure and ground state.", "r²SCAN puts the magnetic metals Cr, Fe and Co too low in energy beside many of their compounds, so one that has been made can seem unstable, most of all where that element is among its competing phases.", "r²SCAN can give a metal moments that are too large, or that the real one lacks, and can choose the wrong order."], "values": {"anisotropy_constant_MJ_per_m3": -0.29, "anisotropy_energy_meV_per_magnetic_atom": -0.14, "easy_plane_at_right_angles_to": "c", "direction_is_clear_of_the_k_point_error": true, "orbital_moments_μB": {"spins along c": {"Ti": -0.026, "Ta": 0.001, "Co": 0.058}, "spins along [110]": {"Ti": -0.03, "Ta": 0.003, "Co": 0.058}}}, "structure": {"cell": {"a": 3.123, "c": 16.386}, "sites": [["Ti", "4e", 0, 0, 0.4109], ["Ta", "4e", 0, 0, 0.1961], ["Co", "2a", 0, 0, 0]], "relaxed_in": "r²SCAN", "starting_structure": "a guess, made by putting other elements into a known structure and scaling its cell"}, "ground_state": {"method": "r²SCAN", "program": "dft", "energy_above_hull_meV_per_atom": 82, "magnetic_order": "antiferromagnetic"}, "notes_on_the_results": {"notes": ["In the calculated order, spins are parallel out to 6.98 Å, and opposed in all of the Co–Co pairs at 8.49 Å and in none at 8.83 Å. The real crystal's pattern can be another.", "Spin–orbit coupling is added to the collinear state by second variation. In r²SCAN the spin moments within atomic spheres are Ti ±0.26, Co ±1.37 μB.", "The spins lie in the plane at right angles to c. Along c they cost 0.143 meV per magnetic atom more, so K = −0.286 MJ/m³, to within about 0.068 from the k-points and how they are summed.", "In meV per magnetic atom, the energy along [110] less that along c is made of −0.085 from spin–orbit coupling in second variation with smearing, −0.052 from removing the smearing and −0.006 from the dipolar fields between the atoms (without a sample's shape). Half the change in each element's spin–orbit energy is Ti +0.019, Ta −0.047, Co −0.079. That splits what two elements cause together equally between them, and would add up to the first part if second order were exact. The shares leave out what removing the smearing adds, so they are at best a rough guide to which element causes the anisotropy.", "Orbital moments are means over a site's atoms, projected on orthogonalised (Löwdin) atomic orbitals, in second variation, and positive where parallel to the atom's spin.", "The dipolar part is summed over the spin density of the run without spin–orbit coupling. It leaves out each atom's field on itself, taking an atom to be all the points that lie nearest to it. With touching spheres as the atoms, it would be −0.005 meV per magnetic atom, in place of −0.006.", "In its projected form, r²SCAN sees the spin density only along the direction that is being tested, so a tilt of the spins away from that direction has no exchange field.", "The finest k-mesh has 7,776 points. The directions' energies are summed on it by tetrahedra, which have no smearing but converge more slowly with the k-mesh. The density, the spin and orbital moments and the elements' shares have a Gaussian smearing of 0.1 eV. The PAW data and the cutoff, of 561 eV, are the defaults of the DFT code."]}, "run_times": {"this_property": ["r²SCAN single point (10 atoms, 288 k-points, spin-polarised): 41 s on 4 vCPUs (Intel Xeon).", "NumPy and SciPy, dipolar sum over the spin density: 6 s on 4 vCPUs (Intel Xeon).", "r²SCAN single point with force-theorem magnetic anisotropy, continued from the converged state, 2 runs (10 atoms, 288 k-points, spin-polarised): 13 min (2,304-point k-mesh for the non-self-consistent bands) and 26 min (7,776-point k-mesh for the non-self-consistent bands) on 4 vCPUs (Intel Xeon).", "Together these used 2.7 vCPU-hours."]}}